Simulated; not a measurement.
{"material": "amorphous SiO₂/largely crystalline HfO₂ with an oxide layer of 75% Ga and 25% Nd", "family": "dipole layers between amorphous silica and largely crystalline hafnia", "design": {"dopant": "Ga", "codopant": "Nd", "share": 25}, "added_cations_1e14_per_cm2": {"Ga": 5.44, "Nd": 1.81}, "method": "Learned potentials made this structure. NEP89 quenched the two films, and PET-MAD relaxed them, and then, with every mass set to 25 u, melted the middle of the stack at 5000 K, held it at 3200 K for 4.5 ps, cooled it to 1400 K in 9 ps and then to 100 K, and relaxed it. r²SCAN in our DFT code at 500 eV (PAW, Γ point, dipole correction) then relaxed it for up to 12 steps, towards 0.12 eV/Å. Atoms tagged 0 stayed where the potentials put them, and those tagged 2 moved as one body. The undoped stacks' and crystalline oxides' values were calculated beforehand in our DFT code, with the same PAW files. A threshold shift is the vacuum step of a blank, which is the same stack with a layer of HfO₂, less this stack's. The learned potential is poor for open 4f shells, so it melted La in place of Nd, and only the DFT relaxation tells the two apart. There Nd is trivalent, with its 4f electrons held in the core, so their levels are left out of the gap.", "check_against_measurements": "This method missed its check: for six elements, differences between mean shifts were 0.32 V off, where 0.25 was allowed and predicting no change gives 0.44. That supports a large change's direction, and not its size. The other quantities are unchecked. No measured shift was compared for Ga. No measured shift was compared for Nd.", "limits": "There is no silicon channel, gate metal or fixed charge, and the layer was put at the interface by hand. The potentials have no explicit long-range electrostatics. PET-MAD's energies favour large dipoles more than r²SCAN's do, so it probably exaggerates differences between layers. The slab's free faces can set its gap. The melt's height is fixed by an assumed volume for each oxide, which the added thickness mostly repeats.", "note": "This is one small glass. Its step scatters from glass to glass by 0.6 to 1.2 V, depending on the layer, so only the mean of many is a prediction. A state's shares are as our DFT code divides it among the atoms, and another division would give other shares.", "caution": "Some of these results are doubtful; see the notes after them.", "zero_of_the_shifts": "The blank only adds HfO₂ to HfO₂, which should shift nothing, yet its vacuum step lies 0.26 ± 0.05 V from that of the stack with no layer, for an unknown cause. So the zero of these shifts is unsure by about that much, and those from the blank were mostly more negative than the measured ones. This layer's mean shift is negative from the blank and positive from the stack with no layer, so the calculation doesn't show which way it moves a threshold.", "threshold_shift_of_all_cells_V": {"mean": -0.177, "standard_error": 0.075, "cells": 128, "mean_from_the_stack_with_no_layer": 0.088}, "r2SCAN": {"vacuum_step_hafnia_less_silica_eV": -1.376, "slab_gap_eV": 4.32, "highest_filled_state_shares": {"O": 0.94, "Si": 0.0, "Hf": 0.01, "Ga": 0.03, "Nd": 0.02}, "lowest_empty_state_shares": {"O": 0.59, "Si": 0.02, "Hf": 0.19, "Ga": 0.15, "Nd": 0.04}, "threshold_shift_V": -0.482, "largest_force_left_eV_per_angstrom": 0.095, "dopants": {"Ga": {"effective_coordination_number": 3.92, "oxygen_bond_angstrom": 1.863, "share_of_its_oxygens_on_Si": 0.1, "share_of_its_oxygens_on_Hf": 0.75}, "Nd": {"effective_coordination_number": 5.24, "oxygen_bond_angstrom": 2.416, "share_of_its_oxygens_on_Si": 0.25, "share_of_its_oxygens_on_Hf": 0.58}}, "Si_O_Si_bridges": 46, "oxygens_on_one_Si": 4, "O_O_bonds": 0}, "structure_from_the_learned_potentials": {"cell_angstrom": [10.5, 10.5, 29.0], "elements": "O O Si O Si O O O O O Si Si O O O O O O O Si O O Si O O O O O Si O O O O Si O Si O Si O O Si O O O Si O O O Si O Si Si Si Si Si O O O O O O O O O Si Si Si Si O Si O Si Hf O O O Hf Hf O O O O O O Hf Hf O O O O O O O O O O O O O O O Hf Hf O O Hf Hf O O Hf Hf O O O Hf O O Hf Hf Hf O Hf O O O O O Hf O O Hf Hf O Hf O O O O Hf Hf O O Hf Hf O O O O O O O Ga Nd Ga Ga Ga O O Ga O O O Nd Ga", "tags": "00010011011110000011101100110101000001010110010010111111110011111000000011221221212122212111122122222211211112222122112211212112221121111212111211111111111111111111", "positions_angstrom": [[3.497, 2.172, 6.367], [4.709, 10.22, 8.694], [0.591, 2.062, 8.728], [7.324, 2.521, 9.099], [2.102, 1.363, 6.377], [1.678, 7.81, 5.269], [0.735, 2.005, 10.341], [3.508, 3.291, 11.064], [9.574, 1.588, 8.385], [8.469, 1.013, 10.789], [7.066, 3.961, 9.722], [9.594, 4.994, 11.333], [5.967, 4.118, 10.885], [1.025, 2.388, 5.711], [9.637, 4.157, 6.46], [4.038, 8.484, 5.921], [7.383, 0.137, 8.336], [5.687, 0.768, 6.527], [4.863, 7.935, 10.914], [4.47, 4.566, 11.3], [10.396, 5.998, 10.326], [10.448, 8.305, 9.002], [4.624, 0.995, 9.671], [8.487, 4.342, 10.372], [1.365, 6.654, 7.649], [8.922, 6.267, 8.08], [8.367, 7.559, 10.446], [2.36, 7.83, 9.919], [2.509, 8.99, 6.027], [7.194, 0.6, 13.014], [2.26, 10.498, 5.502], [3.322, 0.861, 10.654], [4.19, 7.248, 8.297], [8.236, 1.189, 9.204], [9.948, 6.637, 5.734], [6.011, 10.142, 7.668], [7.526, 5.428, 6.04], [3.856, 7.196, 9.875], [5.747, 3.474, 6.441], [5.082, 9.657, 12.859], [4.978, 2.168, 6.981], [5.286, 2.693, 18.531], [0.08, 3.897, 11.99], [4.911, 2.234, 8.624], [9.001, 5.64, 6.588], [9.539, 8.454, 12.73], [5.216, 6.1, 6.401], [1.629, 1.094, 7.925], [0.508, 2.336, 11.916], [0.963, 3.523, 8.088], [5.335, 8.074, 12.467], [9.505, 7.028, 9.4], [5.701, 0.568, 12.419], [3.283, 1.945, 11.877], [8.444, 7.478, 12.094], [3.856, 5.652, 10.292], [3.071, 3.664, 15.179], [1.904, 2.0, 12.683], [6.573, 4.87, 8.494], [2.074, 9.091, 7.579], [6.92, 7.744, 12.599], [5.787, 0.906, 10.832], [9.963, 1.358, 12.711], [4.533, 1.662, 12.994], [8.364, 1.552, 12.345], [6.244, 4.941, 6.887], [4.938, 7.596, 6.929], [1.471, 7.997, 8.575], [6.199, 8.6, 7.201], [1.042, 6.544, 6.05], [1.518, 5.007, 5.766], [0.704, 3.779, 6.486], [10.134, 8.791, 19.67], [10.211, 2.156, 18.832], [6.358, 6.502, 21.916], [9.858, 3.979, 21.726], [6.266, 4.022, 19.565], [8.107, 5.387, 22.208], [8.103, 9.266, 23.662], [8.141, 10.499, 20.091], [6.357, 3.978, 21.724], [0.094, 7.612, 15.473], [2.857, 6.502, 21.918], [1.16, 10.378, 19.947], [4.606, 5.388, 22.208], [1.106, 0.139, 22.194], [8.11, 6.827, 23.728], [8.959, 4.768, 17.623], [9.856, 1.259, 21.908], [4.906, 6.935, 16.05], [7.916, 2.799, 19.47], [9.8, 10.079, 17.992], [8.135, 5.263, 20.054], [4.604, 9.267, 23.666], [4.607, 6.826, 23.731], [0.915, 5.027, 20.062], [6.354, 9.23, 21.712], [4.605, 4.013, 23.677], [9.857, 6.505, 21.906], [4.605, 1.571, 23.723], [9.857, 9.233, 21.71], [6.358, 7.977, 23.299], [4.161, 5.592, 14.702], [4.64, 10.282, 20.136], [2.857, 9.228, 21.712], [8.069, 6.457, 18.22], [9.717, 4.031, 19.365], [1.193, 1.558, 16.416], [3.15, 5.835, 18.057], [1.106, 5.387, 22.207], [9.857, 7.975, 23.293], [1.108, 4.013, 23.679], [1.106, 1.571, 23.725], [4.565, 5.023, 20.146], [2.857, 7.976, 23.299], [2.856, 1.254, 21.907], [4.868, 8.031, 18.986], [9.337, 8.714, 16.505], [9.857, 2.721, 23.306], [6.356, 2.72, 23.304], [2.378, 6.27, 15.284], [1.445, 1.167, 18.382], [8.105, 4.013, 23.68], [3.233, 0.121, 18.051], [2.855, 3.978, 21.723], [10.359, 3.178, 14.927], [2.542, 2.608, 18.966], [4.605, 0.138, 22.192], [1.102, 6.826, 23.728], [6.356, 1.254, 21.91], [8.346, 1.191, 18.402], [2.72, 4.459, 19.459], [8.106, 1.571, 23.727], [2.996, 9.014, 19.411], [2.434, 8.302, 17.429], [8.467, 1.826, 16.435], [1.351, 7.883, 19.841], [1.105, 9.266, 23.665], [1.44, 6.6, 16.968], [8.106, 0.141, 22.193], [6.264, 5.52, 18.148], [6.506, 0.141, 18.079], [6.399, 9.318, 19.645], [2.856, 2.72, 23.302], [1.118, 4.55, 17.402], [8.863, 5.91, 12.492], [4.679, 1.017, 15.932], [10.057, 7.39, 17.987], [1.981, 9.348, 14.047], [4.401, 4.927, 12.836], [9.762, 10.137, 15.06], [1.403, 3.445, 15.955], [8.097, 3.907, 15.071], [4.854, 1.077, 17.822], [4.557, 2.582, 15.079], [10.052, 1.398, 15.494], [7.698, 7.69, 16.666], [8.053, 8.008, 19.548], [4.79, 6.598, 17.818], [7.989, 2.982, 12.97], [4.45, 7.385, 13.601], [5.704, 4.005, 15.14], [3.634, 9.052, 15.382], [0.287, 8.852, 13.982]]}, "structure_after_r2SCAN": {"cell_angstrom": [10.5, 10.5, 29.0], "elements": "O O Si O Si O O O O O Si Si O O O O O O O Si O O Si O O O O O Si O O O O Si O Si O Si O O Si O O O Si O O O Si O Si Si Si Si Si O O O O O O O O O Si Si Si Si O Si O Si Hf O O O Hf Hf O O O O O O Hf Hf O O O O O O O O O O O O O O O Hf Hf O O Hf Hf O O Hf Hf O O O Hf O O Hf Hf Hf O Hf O O O O O Hf O O Hf Hf O Hf O O O O Hf Hf O O Hf Hf O O O O O O O Ga Nd Ga Ga Ga O O Ga O O O Nd Ga", "tags": "00010011011110000011101100110101000001010110010010111111110011111000000011221221212122212111122122222211211112222122112211212112221121111212111211111111111111111111", "positions_angstrom": [[3.497, 2.172, 6.367], [4.709, 10.22, 8.694], [0.591, 2.062, 8.728], [7.328, 2.512, 9.148], [2.102, 1.363, 6.377], [1.678, 7.81, 5.269], [0.741, 2.001, 10.337], [3.524, 3.288, 10.981], [9.574, 1.588, 8.385], [8.519, 0.906, 10.759], [7.093, 3.977, 9.717], [9.603, 5.024, 11.291], [5.992, 4.135, 10.868], [1.025, 2.388, 5.711], [9.637, 4.157, 6.46], [4.038, 8.484, 5.921], [7.383, 0.137, 8.336], [5.687, 0.768, 6.527], [4.89, 8.009, 10.838], [4.482, 4.563, 11.232], [10.406, 6.061, 10.328], [10.448, 8.305, 9.002], [4.631, 0.992, 9.665], [8.537, 4.38, 10.285], [1.365, 6.654, 7.649], [8.922, 6.267, 8.08], [8.277, 7.511, 10.359], [2.358, 7.838, 9.918], [2.509, 8.99, 6.027], [7.212, 0.632, 12.994], [2.26, 10.498, 5.502], [3.329, 0.853, 10.644], [4.19, 7.248, 8.297], [8.236, 1.189, 9.204], [9.948, 6.637, 5.734], [6.011, 10.142, 7.668], [7.526, 5.428, 6.04], [3.858, 7.225, 9.865], [5.747, 3.474, 6.441], [5.109, 9.675, 12.858], [4.978, 2.168, 6.981], [5.2, 2.666, 18.183], [0.131, 3.956, 11.91], [4.911, 2.234, 8.624], [9.001, 5.64, 6.588], [9.532, 8.467, 12.495], [5.216, 6.1, 6.401], [1.629, 1.094, 7.925], [0.534, 2.399, 11.894], [0.963, 3.523, 8.088], [5.317, 8.097, 12.402], [9.492, 7.043, 9.38], [5.718, 0.586, 12.398], [3.293, 1.965, 11.834], [8.397, 7.47, 11.999], [3.873, 5.682, 10.272], [3.128, 3.626, 15.084], [1.925, 2.06, 12.66], [6.573, 4.87, 8.494], [2.074, 9.091, 7.579], [6.897, 7.736, 12.564], [5.808, 0.884, 10.808], [9.969, 1.406, 12.692], [4.557, 1.695, 12.926], [8.357, 1.548, 12.251], [6.244, 4.941, 6.887], [4.938, 7.596, 6.929], [1.471, 7.997, 8.575], [6.199, 8.6, 7.201], [1.042, 6.544, 6.05], [1.518, 5.007, 5.766], [0.704, 3.779, 6.486], [10.09, 8.754, 19.193], [10.205, 2.109, 18.347], [6.356, 6.49, 21.41], [9.856, 3.967, 21.22], [6.281, 3.996, 19.094], [8.106, 5.375, 21.702], [8.102, 9.254, 23.156], [8.133, 10.498, 19.596], [6.356, 3.966, 21.218], [0.148, 7.598, 15.092], [2.855, 6.49, 21.412], [1.136, 10.319, 19.461], [4.605, 5.376, 21.702], [1.104, 0.127, 21.688], [8.109, 6.815, 23.222], [8.89, 4.788, 17.004], [9.855, 1.247, 21.402], [4.774, 7.034, 15.841], [7.921, 2.827, 18.812], [9.796, 10.039, 17.515], [8.195, 5.244, 19.518], [4.603, 9.255, 23.16], [4.606, 6.814, 23.225], [0.946, 4.983, 19.603], [6.353, 9.218, 21.207], [4.604, 4.001, 23.171], [9.856, 6.492, 21.4], [4.603, 1.559, 23.217], [9.856, 9.221, 21.205], [6.356, 7.965, 22.793], [4.113, 5.58, 14.582], [4.65, 10.394, 19.573], [2.855, 9.216, 21.206], [8.017, 6.446, 17.72], [9.794, 4.032, 18.727], [1.167, 1.538, 15.913], [3.08, 5.717, 17.629], [1.104, 5.375, 21.701], [9.856, 7.963, 22.787], [1.106, 4.001, 23.173], [1.105, 1.559, 23.219], [4.555, 5.03, 19.646], [2.855, 7.964, 22.793], [2.854, 1.242, 21.401], [4.805, 7.998, 18.696], [9.322, 8.686, 16.019], [9.855, 2.708, 22.8], [6.355, 2.708, 22.798], [2.218, 6.021, 14.964], [1.385, 1.077, 17.855], [8.104, 4.001, 23.175], [3.157, -0.016, 17.543], [2.854, 3.966, 21.217], [10.361, 3.289, 14.575], [2.523, 2.468, 18.48], [4.604, 0.126, 21.686], [1.1, 6.814, 23.222], [6.355, 1.242, 21.404], [8.344, 1.16, 17.862], [2.718, 4.309, 19.023], [8.105, 1.559, 23.221], [2.92, 8.958, 18.98], [2.393, 8.21, 17.036], [8.472, 1.835, 15.92], [1.294, 7.82, 19.398], [1.104, 9.254, 23.159], [1.363, 6.543, 16.63], [8.105, 0.129, 21.687], [6.225, 5.507, 17.705], [6.516, 0.103, 17.593], [6.406, 9.308, 19.161], [2.855, 2.708, 22.796], [0.968, 4.441, 17.159], [8.824, 5.909, 12.444], [4.694, 0.953, 15.688], [10.0, 7.342, 17.554], [2.039, 9.425, 13.748], [4.408, 4.892, 12.765], [9.782, 10.124, 14.668], [1.374, 3.467, 15.604], [8.102, 3.986, 14.809], [4.782, 0.987, 17.615], [4.615, 2.574, 14.954], [10.056, 1.437, 14.929], [7.692, 7.638, 16.14], [7.996, 7.996, 19.054], [4.702, 6.544, 17.576], [7.987, 3.024, 12.695], [4.358, 7.385, 13.443], [5.727, 4.018, 15.004], [3.657, 9.145, 15.169], [0.385, 8.862, 13.637]]}, "notes_on_the_results": {"known_limit": "Where our DFT code holds a lanthanide's 4f shell in the core, it uses pslibrary's PAW files with an added f projector. That projector was set by agreement with VASP, so a repeat in VASP isn't wholly independent. "}, "run_times": ["melt and quench of 2 cells with the learned potential PET-MAD, 64 runs (164 atoms): 2,640 to 5,559 s each on 4 vCPUs (AMD EPYC, Intel Xeon).", "r²SCAN relaxation in our DFT code, 128 runs (164 atoms): 117 to 1,167 s each on 16 vCPUs (AMD EPYC, Intel Xeon).", "HSE06 single point in our DFT code, 4 runs (164 atoms): 481 to 775 s each on 16 vCPUs (AMD EPYC, Intel Xeon)."]}